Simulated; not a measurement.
{"material": "amorphous SiO₂/largely crystalline HfO₂ with an oxide layer of 75% Li and 25% V", "family": "dipole layers between amorphous silica and largely crystalline hafnia", "design": {"dopant": "V", "codopant": "Li", "share": 75}, "added_cations_1e14_per_cm2": {"Li": 5.44, "V": 1.81}, "method": "Learned potentials made this structure. NEP89 quenched the two films, and PET-MAD relaxed them, and then, with every mass set to 25 u, melted the middle of the stack at 5000 K, held it at 3200 K for 4.5 ps, cooled it to 1400 K in 9 ps and then to 100 K, and relaxed it. r²SCAN at 500 eV (PAW, Γ point, dipole correction) then relaxed it for up to 12 steps, towards 0.12 eV/Å. Atoms tagged 0 stayed where the potentials put them, and those tagged 2 moved as one body. The undoped stacks' and crystalline oxides' values were calculated beforehand in the DFT code, with the same PAW files. A threshold shift is the vacuum step of a blank, which is the same stack with a layer of HfO₂, less this stack's.", "check_against_measurements": "This method missed its check: for six elements, differences between mean shifts were 0.32 V off, where 0.25 was allowed and predicting no change gives 0.44. That supports a large change's direction, and not its size. The other quantities are unchecked. No measured shift was compared for Li. No measured shift was compared for V.", "limits": "There is no silicon channel, gate metal or fixed charge, and the layer was put at the interface by hand. The potentials have no explicit long-range electrostatics. PET-MAD's energies favour large dipoles more than r²SCAN's do, so it probably exaggerates differences between layers. The slab's free faces can set its gap. The melt's height is fixed by an assumed volume for each oxide, which the added thickness mostly repeats.", "note": "This is one small glass. Its step scatters from glass to glass by 0.6 to 1.2 V, depending on the layer, so only the mean of many is a prediction. A state's shares are as the DFT code divides it among the atoms, and another division would give other shares.", "zero_of_the_shifts": "The blank only adds HfO₂ to HfO₂, which should shift nothing, yet its vacuum step lies 0.26 ± 0.05 V from that of the stack with no layer, for an unknown cause. So the zero of these shifts is unsure by about that much, and those from the blank were mostly more negative than the measured ones.", "threshold_shift_of_all_cells_V": {"mean": -0.813, "standard_error": 0.087, "cells": 126, "mean_from_the_stack_with_no_layer": -0.547}, "r2SCAN": {"vacuum_step_hafnia_less_silica_eV": -1.672, "slab_gap_eV": 2.453, "highest_filled_state_shares": {"Si": 0.03, "O": 0.93, "Hf": 0.01, "V": 0.0, "Li": 0.03}, "lowest_empty_state_shares": {"Si": 0.01, "O": 0.27, "Hf": 0.01, "V": 0.69, "Li": 0.01}, "threshold_shift_V": -0.411, "largest_force_left_eV_per_angstrom": 0.073, "dopants": {"Li": {"effective_coordination_number": 2.87, "oxygen_bond_angstrom": 1.937, "share_of_its_oxygens_on_Si": 0.85, "share_of_its_oxygens_on_Hf": 0.0}, "V": {"effective_coordination_number": 3.7, "oxygen_bond_angstrom": 1.713, "share_of_its_oxygens_on_Si": 0.5, "share_of_its_oxygens_on_Hf": 0.25}}, "Si_O_Si_bridges": 41, "oxygens_on_one_Si": 15, "O_O_bonds": 0}, "structure_from_the_learned_potentials": {"cell_angstrom": [10.5, 10.5, 28.0], "elements": "Si Si Si O O Si O Si O O O O O Si O Si O Si O O O Si O O Si O O O O O Si Si Si O Si Si O Si O O O O Si O Si O O O O O Si Si O O O Si Si O O O Si O O Si O O O O O O O O Hf O O O Hf O O O O O O O O O O O Hf Hf O O O O Hf O Hf Hf Hf Hf Hf O O O O Hf O Hf O Hf Hf O O O O Hf O O Hf O Hf Hf Hf O O Hf Hf O Hf Hf O O O O Hf O O O O O O O O O V Li Li Li Li O O O O O Li O O V Li O", "tags": "1000001001111010101000100000111111001100000110100011111111101111011010001222122122122221111112211121212112121222112111222112211122122121112212211111111111111111", "positions_angstrom": [[3.318, 5.922, 13.831], [4.351, 6.326, 8.951], [2.448, 8.462, 8.102], [2.838, 4.144, 6.262], [7.627, 9.33, 5.405], [5.653, 1.527, 7.852], [5.387, 0.501, 9.106], [7.677, 0.293, 6.099], [6.146, 0.677, 6.532], [2.248, 5.29, 12.727], [7.23, 8.903, 11.206], [3.835, 6.233, 10.479], [2.933, 7.461, 14.315], [7.079, 5.138, 6.205], [8.493, 3.076, 11.822], [1.261, 4.443, 6.512], [2.42, 4.211, 10.406], [0.442, 7.311, 6.453], [4.166, 9.194, 10.872], [1.574, 8.473, 6.719], [0.241, 3.421, 5.711], [9.214, 2.897, 6.027], [0.365, 4.554, 15.484], [8.537, 1.519, 5.368], [8.112, 7.9, 6.035], [5.745, 7.101, 8.793], [7.882, 7.853, 7.656], [10.353, 6.924, 7.904], [0.072, 3.152, 10.228], [0.641, 2.021, 14.547], [0.175, 7.264, 9.482], [9.588, 2.21, 11.093], [8.303, 7.757, 11.172], [0.35, 5.83, 10.2], [7.291, 6.694, 8.645], [4.309, 4.074, 6.941], [4.327, 0.97, 15.159], [6.515, 8.842, 15.112], [3.362, 9.729, 8.45], [4.557, 2.524, 7.253], [8.149, 4.062, 5.643], [8.451, 0.153, 7.517], [8.473, 1.536, 8.385], [9.646, 8.164, 10.342], [4.034, 10.346, 9.808], [7.405, 5.312, 7.796], [1.51, 8.214, 9.439], [3.285, 7.091, 8.017], [7.002, 2.208, 8.455], [9.685, 7.836, 5.6], [5.483, 1.063, 14.025], [0.986, 3.105, 15.664], [7.846, 6.456, 10.159], [4.31, 3.479, 11.748], [6.078, 7.472, 14.242], [1.109, 1.201, 13.209], [3.704, 1.955, 11.783], [8.893, 1.202, 9.925], [10.407, 1.222, 12.117], [4.376, 4.826, 8.375], [3.428, 4.944, 11.552], [8.55, 7.078, 12.653], [2.36, 2.042, 12.67], [0.985, 4.383, 9.754], [0.984, 4.418, 8.132], [3.324, 1.208, 10.385], [4.798, 0.996, 12.518], [9.368, 2.627, 7.625], [1.559, 10.231, 13.699], [7.318, 6.586, 5.47], [1.026, 5.926, 5.874], [5.529, 4.662, 6.015], [1.392, 9.965, 18.531], [3.768, 6.472, 20.809], [6.256, 1.226, 22.568], [3.768, 9.972, 20.811], [6.562, 3.091, 18.395], [6.298, 6.473, 20.612], [1.051, 6.468, 20.632], [5.197, 4.73, 18.994], [6.255, 4.724, 22.566], [3.456, 1.218, 22.629], [5.63, 9.101, 16.493], [8.695, 8.22, 22.632], [1.01, 4.719, 22.589], [6.255, 8.229, 22.562], [9.025, 2.965, 20.817], [5.011, 3.072, 17.093], [6.587, 9.894, 18.404], [3.832, 8.114, 17.326], [5.161, 8.283, 18.946], [2.448, 4.658, 18.588], [2.918, 9.902, 17.014], [6.297, 9.979, 20.608], [2.307, 6.47, 22.212], [7.722, 8.036, 18.245], [1.162, 6.522, 18.494], [9.294, 4.689, 16.894], [10.143, 1.217, 21.112], [9.087, 1.238, 17.546], [7.548, 9.97, 22.196], [2.563, 6.566, 16.991], [1.052, 9.97, 20.631], [5.129, 0.872, 18.527], [0.031, 2.702, 16.993], [2.307, 2.968, 22.212], [5.151, 6.429, 17.031], [10.14, 4.717, 21.114], [10.062, 6.554, 17.213], [7.548, 6.47, 22.199], [2.307, 9.97, 22.212], [9.024, 9.968, 20.815], [10.462, 8.333, 18.918], [8.041, 2.896, 16.93], [6.3, 2.968, 20.609], [1.32, 3.004, 18.619], [7.598, 1.272, 18.898], [7.988, 10.201, 16.957], [7.548, 2.967, 22.198], [3.455, 8.22, 22.628], [4.886, 4.722, 21.093], [3.852, 4.83, 17.07], [6.474, 6.482, 18.544], [1.052, 2.964, 20.63], [3.771, 2.971, 20.813], [9.373, 8.478, 16.842], [3.82, 1.308, 17.005], [4.522, 5.731, 12.741], [4.885, 8.223, 21.09], [4.888, 1.222, 21.092], [2.456, 8.202, 18.849], [1.011, 8.221, 22.589], [8.694, 4.717, 22.63], [10.393, 4.628, 18.875], [10.141, 8.22, 21.114], [7.673, 4.911, 18.286], [10.412, 1.259, 19.08], [0.017, 10.188, 17.053], [1.012, 1.221, 22.589], [8.698, 1.216, 22.631], [0.268, 8.222, 15.223], [9.025, 6.469, 20.82], [3.454, 4.721, 22.627], [6.313, 2.394, 14.122], [7.559, 6.431, 14.024], [5.365, 4.022, 13.503], [7.929, 4.796, 11.442], [7.189, 0.05, 10.449], [5.543, 8.784, 12.046], [0.949, 7.898, 12.572], [6.307, 10.11, 14.12], [2.426, 1.327, 18.609], [2.42, 2.959, 16.479], [8.2, 5.643, 15.434], [7.793, 3.122, 13.494], [3.691, 4.962, 15.076], [7.021, 5.096, 13.232], [1.412, 8.463, 13.998], [2.749, 7.955, 11.129], [8.046, 8.323, 15.302]]}, "structure_after_r2SCAN": {"cell_angstrom": [10.5, 10.5, 28.0], "elements": "Si Si Si O O Si O Si O O O O O Si O Si O Si O O O Si O O Si O O O O O Si Si Si O Si Si O Si O O O O Si O Si O O O O O Si Si O O O Si Si O O O Si O O Si O O O O O O O O Hf O O O Hf O O O O O O O O O O O Hf Hf O O O O Hf O Hf Hf Hf Hf Hf O O O O Hf O Hf O Hf Hf O O O O Hf O O Hf O Hf Hf Hf O O Hf Hf O Hf Hf O O O O Hf O O O O O O O O O V Li Li Li Li O O O O O Li O O V Li O", "tags": "1000001001111010101000100000111111001100000110100011111111101111011010001222122122122221111112211121212112121222112111222112211122122121112212211111111111111111", "positions_angstrom": [[3.383, 6.06, 13.739], [4.351, 6.326, 8.951], [2.448, 8.462, 8.102], [2.838, 4.144, 6.262], [7.627, 9.33, 5.405], [5.653, 1.527, 7.852], [5.401, 0.493, 9.102], [7.677, 0.293, 6.099], [6.146, 0.677, 6.532], [2.278, 5.397, 12.7], [7.196, 8.951, 11.119], [3.77, 6.3, 10.442], [3.017, 7.612, 14.206], [7.079, 5.138, 6.205], [8.512, 3.103, 11.802], [1.261, 4.443, 6.512], [2.384, 4.256, 10.413], [0.442, 7.311, 6.453], [4.115, 9.28, 10.906], [1.574, 8.473, 6.719], [0.241, 3.421, 5.711], [9.214, 2.897, 6.027], [0.416, 4.742, 15.28], [8.537, 1.519, 5.368], [8.112, 7.9, 6.035], [5.745, 7.101, 8.793], [7.882, 7.853, 7.656], [10.353, 6.924, 7.904], [0.056, 3.171, 10.188], [0.687, 2.153, 14.414], [0.169, 7.287, 9.468], [9.59, 2.229, 11.062], [8.3, 7.838, 11.1], [0.309, 5.855, 10.201], [7.291, 6.694, 8.645], [4.309, 4.074, 6.941], [4.356, 1.117, 14.966], [6.559, 9.018, 14.934], [3.362, 9.729, 8.45], [4.557, 2.524, 7.253], [8.149, 4.062, 5.643], [8.451, 0.153, 7.517], [8.473, 1.536, 8.385], [9.636, 8.232, 10.268], [4.02, 10.386, 9.791], [7.405, 5.312, 7.796], [1.512, 8.218, 9.433], [3.285, 7.091, 8.017], [7.002, 2.208, 8.455], [9.685, 7.836, 5.6], [5.536, 1.226, 13.86], [1.033, 3.292, 15.474], [7.86, 6.486, 10.156], [4.348, 3.598, 11.632], [6.102, 7.665, 14.047], [1.18, 1.304, 13.107], [3.742, 2.076, 11.646], [8.882, 1.208, 9.925], [10.462, 1.25, 12.046], [4.376, 4.826, 8.375], [3.419, 5.026, 11.506], [8.613, 7.239, 12.6], [2.421, 2.155, 12.566], [0.958, 4.416, 9.745], [0.984, 4.418, 8.132], [3.329, 1.299, 10.274], [4.884, 1.149, 12.345], [9.368, 2.627, 7.625], [1.663, 10.344, 13.595], [7.318, 6.586, 5.47], [1.026, 5.926, 5.874], [5.529, 4.662, 6.015], [1.446, 10.167, 18.322], [3.825, 6.672, 20.601], [6.312, 1.426, 22.36], [3.825, 10.172, 20.603], [6.628, 3.286, 18.191], [6.355, 6.673, 20.404], [1.108, 6.668, 20.425], [5.255, 4.933, 18.789], [6.312, 4.924, 22.358], [3.513, 1.419, 22.421], [5.674, 9.288, 16.305], [8.752, 8.42, 22.424], [1.067, 4.919, 22.381], [6.312, 8.429, 22.354], [9.082, 3.166, 20.609], [5.061, 3.247, 16.923], [6.643, 10.086, 18.206], [3.877, 8.31, 17.134], [5.214, 8.478, 18.751], [2.497, 4.843, 18.428], [2.961, 10.094, 16.818], [6.354, 10.179, 20.4], [2.364, 6.67, 22.004], [7.776, 8.234, 18.059], [1.217, 6.714, 18.299], [9.356, 4.877, 16.715], [10.2, 1.417, 20.904], [9.131, 1.428, 17.332], [7.605, 10.171, 21.988], [2.622, 6.746, 16.822], [1.109, 10.171, 20.423], [5.18, 1.047, 18.317], [0.073, 2.905, 16.798], [2.364, 3.168, 22.004], [5.213, 6.632, 16.845], [10.197, 4.917, 20.906], [10.109, 6.743, 17.034], [7.605, 6.67, 21.991], [2.364, 10.17, 22.005], [9.081, 10.168, 20.607], [10.513, 8.536, 18.714], [8.089, 3.094, 16.725], [6.357, 3.169, 20.401], [1.369, 3.19, 18.415], [7.654, 1.469, 18.694], [8.038, 10.385, 16.762], [7.605, 3.167, 21.99], [3.512, 8.42, 22.42], [4.943, 4.922, 20.885], [3.926, 5.023, 16.948], [6.54, 6.687, 18.343], [1.109, 3.164, 20.422], [3.828, 3.171, 20.605], [9.428, 8.664, 16.648], [3.866, 1.502, 16.809], [4.566, 5.84, 12.645], [4.942, 8.424, 20.882], [4.944, 1.422, 20.884], [2.504, 8.401, 18.654], [1.068, 8.421, 22.381], [8.751, 4.917, 22.422], [10.444, 4.817, 18.677], [10.198, 8.42, 20.906], [7.727, 5.105, 18.098], [10.46, 1.456, 18.868], [0.069, 10.377, 16.844], [1.068, 1.421, 22.381], [8.754, 1.416, 22.423], [0.314, 8.356, 15.034], [9.082, 6.669, 20.612], [3.511, 4.921, 22.419], [6.349, 2.561, 14.015], [7.568, 6.582, 13.889], [5.416, 4.163, 13.367], [8.0, 4.818, 11.342], [7.102, 0.118, 10.415], [5.542, 8.843, 12.022], [1.056, 8.009, 12.422], [6.378, 10.29, 13.946], [2.486, 1.521, 18.421], [2.459, 3.14, 16.302], [8.215, 5.82, 15.302], [7.858, 3.285, 13.471], [3.774, 5.103, 14.969], [7.079, 5.237, 13.085], [1.492, 8.585, 13.85], [2.725, 8.012, 11.084], [8.074, 8.48, 15.143]]}, "run_times": ["melt and quench of 2 cells with the learned potential PET-MAD, 64 runs (160 atoms): 2,052 to 5,844 s each on 4 vCPUs (AMD EPYC, Intel Xeon).", "r²SCAN relaxation, 127 runs (160 atoms): 99 to 671 s each on 16 vCPUs (AMD EPYC, Intel Xeon).", "HSE06 single point, 4 runs (160 atoms): 463 to 882 s each on 16 vCPUs (AMD EPYC, Intel Xeon)."]}